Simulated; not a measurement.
{"formula": "Li4RhSbO6", "space_group": "C2", "property": "lattice thermal conductivity", "of": {"temperature_K": 300}, "method": {"name": "the phonons' Boltzmann equation with three-phonon, four-phonon and isotope scattering, and wave-like tunnelling between branches, on forces from r²SCAN", "program": "The DFT code, phono3py 4.13 and FourPhonon 1.3, with our own scripts for the force constants", "known_error": "In our test of r²SCAN near 300 K on 7 crystals with such strongly damped phonons, it was typically a factor of 1.4 from the measured value, and mostly too low."}, "notes": ["The crystal is taken as perfectly ordered, and any mixing of its elements on one kind of site, as in a solid solution, would usually lower the conductivity, and greatly if their masses differ widely.", "The conductivity is a mean over directions, for the perfect lattice as it is at 0 K, whether or not that survives to this temperature.", "The force constants were fitted to the forces in 142 randomly displaced supercells, with Born charges found by perturbation theory with r²SCAN.", "The strongest bonds set the cubic forces' share, which says little of a loosely held atom.", "The carriers' medians are weighted by the heat that each mode carries, and that of the free path needn't be the product of the other two. These medians follow whichever modes still carry the heat, so more scattering can raise them.", "Branches are counted from the lowest at each wavevector.", "The phonons' mesh has 810 wavevectors, and a listed mode's share of the heat is that of all its equivalent wavevectors together. The modes nearest Γ also stand for the longer waves that the mesh misses, so their shares, and those of the lowest frequencies, depend on the mesh. The four-phonon rates are sampled at random, so the lifetime and share of a mode that is scattered mostly that way can be far off.", "Tunnelling between branches is in the conductivity, and is left out of the shares of the heat and of the medians.", "An element's sites are numbered in the order in which the structure lists them.", "Wavevectors q are in the reciprocal axes of the conventional cell.", "The values leave out spin–orbit coupling.", "The remaining notes are on the crystal's structure and ground state.", "In our tests on compounds of Rh, Ir, Pd, Pt or Au with oxygen or a halogen, the gap in r²SCAN was typically 30 to 50% narrower than HSE06's, which may itself be too wide."], "caution": "Some of these results are doubtful; see the notes after them.", "values": {"conductivity_W_per_m_K": 3.5, "conductivity_by_axis_W_per_m_K": {"a": 3.9, "b": 3.8, "c": 3.0}, "principal_conductivities_W_per_m_K": [2.8, 3.8, 4.0], "isotopically_pure_conductivity_W_per_m_K": 3.5, "conductivity_in_100_nm_grains_W_per_m_K": 2.7, "conductivity_by_axis_within_one_100_nm_grain_W_per_m_K": {"a": 3.1, "b": 2.8, "c": 2.2}, "frequency_below_which_heat_is_carried_in_100_nm_grains_cm-1": {"50%": 83, "90%": 259}, "percent_of_heat_by_the_lowest_three_branches_in_100_nm_grains": 83, "lattice_thermal_diffusivity_mm2_per_s": 1.0, "isochoric_heat_capacity_MJ_per_m3_K": 3.36, "heat_carriers": {"median_free_path_nm": 21, "median_speed_km_per_s": 3.8, "median_lifetime_ps": 5.1, "percent_of_heat_capacity_that_carries_half_the_heat": 0.44}, "frequency_below_which_heat_is_carried_cm-1": {"50%": 67, "90%": 199}, "percent_of_heat_by_frequency_cm-1": {"0 to 50": 32, "50 to 100": 40, "100 to 150": 15, "150 to 200": 2, "200 to 250": 2, "250 to 300": 1, "300 to 350": 1, "350 to 400": 1, "over 400": 5}, "percent_of_heat_by_branch": {"1": 16, "2": 48, "3": 24, "4": 1, "5": 0, "6": 1, "7 to 36": 10}, "modes_that_carry_the_most_heat": [{"branch": 2, "at": "q = (0, 1/5, 0)", "equivalent_wavevectors": 2, "frequency_cm-1": 29, "speed_km_per_s": 3.9, "lifetime_ps": 76, "percent_of_heat": 6.5}, {"branch": 2, "at": "q = (1/9, 1/5, 0)", "equivalent_wavevectors": 4, "frequency_cm-1": 43, "speed_km_per_s": 4.0, "lifetime_ps": 29, "percent_of_heat": 4.3}, {"branch": 1, "at": "q = (1/9, 0, −1/9)", "equivalent_wavevectors": 2, "frequency_cm-1": 35, "speed_km_per_s": 3.9, "lifetime_ps": 47, "percent_of_heat": 4.2}, {"branch": 2, "at": "q = (0, 1/5, 1/9)", "equivalent_wavevectors": 4, "frequency_cm-1": 43, "speed_km_per_s": 4.0, "lifetime_ps": 26, "percent_of_heat": 4.0}, {"branch": 3, "at": "q = (0, 1/5, 0)", "equivalent_wavevectors": 2, "frequency_cm-1": 49, "speed_km_per_s": 6.5, "lifetime_ps": 12, "percent_of_heat": 2.8}, {"branch": 3, "at": "q = (1/9, 0, 0)", "equivalent_wavevectors": 2, "frequency_cm-1": 52, "speed_km_per_s": 6.7, "lifetime_ps": 11, "percent_of_heat": 2.7}, {"branch": 3, "at": "q = (0, 0, 1/9)", "equivalent_wavevectors": 2, "frequency_cm-1": 46, "speed_km_per_s": 5.8, "lifetime_ps": 12, "percent_of_heat": 2.2}, {"branch": 2, "at": "q = (1/9, 0, −1/9)", "equivalent_wavevectors": 2, "frequency_cm-1": 36, "speed_km_per_s": 4.2, "lifetime_ps": 18, "percent_of_heat": 1.8}], "heat_capacity_weighted_anharmonic_linewidth_percent_of_frequency": 6.0, "that_linewidth_without_four_phonon_scattering_percent": 2.9, "cubic_forces_at_classical_thermal_displacements_percent_of_harmonic": 16, "four_phonon_percent_of_heat_carrying_phonons_scattering": 20, "tunnelling_percent_of_conductivity": 16}, "structure": {"cell": {"a": 5.179, "b": 8.983, "c": 5.114, "beta": 109.58}, "sites": [["Li", "2a", 0, 0, 0], ["Li", "2a", 0, 0.32, 0], ["Li", "2a", 0, 0.6794, 0], ["Li", "2b", 0, 0.1633, 0.5], ["Rh", "2b", 0, 0.831, 0.5], ["Sb", "2b", 0, 0.4978, 0.5], ["O", "4c", 0.2289, 0.6594, 0.736], ["O", "4c", 0.2428, 0.4917, 0.2696], ["O", "4c", 0.2452, 0.341, 0.7341]], "relaxed_in": "r²SCAN", "starting_structure": "a calculated one from the Open Quantum Materials Database"}, "ground_state": {"method": "r²SCAN", "program": "dft", "energy_above_hull_meV_per_atom": 0, "magnetic_order": "none"}, "notes_on_the_results": {"notes": ["The direction of the lowest principal value lies 3° from the normal to a and b.", "The conductivity would be 30% higher without four-phonon scattering, and unchanged in the relaxation-time approximation.", "Our own correction for the longest sound waves, which phono3py's mesh samples poorly, gives 14% of the conductivity.", "The grains' walls are taken to scatter every phonon. The conductivity in grains includes 0.58 W/(m K) of tunnelling, which was calculated again with the walls' scattering added to the modes' widths. The values by axis within one grain include tunnelling.", "Tunnelling isn't calculated again for the mean values without four-phonon scattering and with one isotope of each element, but is held at 0.57 W/(m K).", "By the fitted force constants, the lowest optical mode at Γ is 147 cm⁻¹, with 83% of its kinetic energy on Li (52% on Li1 and 17% on Li3); and the lowest mode of the waves that double the cell, at q = (0, 0, 1/2), is 74 cm⁻¹, moving the atoms mostly along b, with 39% of its kinetic energy on Sb, 33% on Rh and 26% on O. A mode can be low because its atoms are heavy, so these shares needn't show which atom is held most loosely.", "At 300 K its phonons are strongly damped. Heat then also shifts their frequencies, which is left out, and can change the value by a third or more.", "A separate calculation of its harmonic spectrum, by frozen waves, found no imaginary mode at its own wavevectors."]}, "run_times": {"this_property": ["Drawing of randomly displaced supercells: 2 s on 4 vCPUs (AMD EPYC).", "r²SCAN single point, 126 runs: from 9 s (36 atoms, 2×2×2 k-mesh) to 33 s (48 atoms, 12 k-points) on 4 vCPUs (Intel Xeon), summing to 41 min.", "r²SCAN single point, 20 runs (60 atoms): from 6 s to 14 s (both of those: 12 k-points) on 16 vCPUs (Intel Xeon), summing to 3.0 min.", "r²SCAN DFPT permittivity and Born charges with their ground state (12 atoms, 135 k-points, further k-points of its own for the field's response): 11 s on 16 vCPUs (Intel Xeon).", "phono3py and FourPhonon, phonon Boltzmann transport with three-phonon scattering and randomly sampled four-phonon processes, after a fit of force constants to given forces (12 atoms, 810 three-phonon q-points): 6.6 min on 16 vCPUs (AMD EPYC).", "Together these used 5.4 vCPU-hours."]}}